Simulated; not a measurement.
{"formula": "ZnC2O4", "space_group": "P2_1/c", "property": "point defect", "of": {"defect": "O vacancy", "site": ["O", "4e", 0.3574, 0.7099, 0.6351]}, "method": {"name": "r²SCAN supercell at one k-point, searched from several starting structures in PBEsol, corrected for its size, and set against HSE06's band edges", "program": "VASP 6.6.1, with our DFT code for the band edges and the permittivity, and pydefect 0.10.1 for the correction", "known_error": "Seven anion vacancies' levels were 0.6 eV from measured ones on average; formation energies were 0.5 eV off for Schottky and Frenkel pairs, nearly all in halides, and a like calculation of neutral oxygen vacancies was 0.8 eV off."}, "notes": ["Charges from +2 to −2 were calculated, in a supercell of 84 atoms whose images lie 10.2 Å apart. There, at one mean-value k-point, away from Γ, VASP relaxed twelve defect structures with PBEsol, and then, with r²SCAN, the best at each charge that the defect held. A relaxation stops, often at its first step in the second functional, once it is predicted to gain under 4 meV more in the first or 8 meV in the second, and that gain is counted. One that runs out of steps may have up to 50 meV left. The size correction (after Kumagai and Oba) uses a static permittivity of 7 to 24 by axis. Of two sites it is on the one that is lowest at a charge of 0, by 0.36 eV in PBEsol. Its other charges were started only there, and on another site its levels may differ.", "The remaining notes are on the crystal's structure and ground state.", "The gap in r²SCAN is typically 20 to 30% too narrow, by our tests."], "caution": "Some of these results are doubtful; see the notes after them.", "structure": {"cell": {"a": 5.331, "b": 5.118, "c": 6.132, "beta": 119.68}, "sites": [["Zn", "2a", 0, 0, 0], ["C", "4e", 0.4554, 0.1182, 0.9101], ["O", "4e", 0.2015, 0.2029, 0.8223], ["O", "4e", 0.3574, 0.7099, 0.6351]], "relaxed_in": "r²SCAN", "starting_structure": "a calculated one from the Materials Project"}, "values": {"host_band_gap_eV": 5.18, "stable_charges": [2, 0, -1, -2], "further_charges_may_be_stable": true, "transition_levels": [{"charges": "+2/0", "above_valence_band_eV": 1.98, "below_conduction_band_eV": 3.2}, {"charges": "0/-1", "above_valence_band_eV": 4.05, "below_conduction_band_eV": 1.13}, {"charges": "-1/-2", "above_valence_band_eV": 4.46, "below_conduction_band_eV": 0.72}], "formation_energy_with_fermi_level_at_valence_band_top_eV": {"+2": -1.45, "+1": 0.64, "0": 2.52, "-1": 6.57, "-2": 11.03}, "formation_energy_with_fermi_level_in_mid_gap_eV": 2.52, "growth_for_these_energies": {"favours_the_defect": "most", "chemical_potentials_from_elements_at_0_K_eV": {"O": -2.05}, "in_equilibrium_with": ["the phases into which the crystal would decompose, in its place", "elemental C", "solid CO₂ from the Materials Project"]}, "unpaired_electrons": {"+2": 0, "0": 0, "-1": 1, "-2": 2}, "capture_of_a_carrier": {"charge_before": 2, "captures": "electron", "zero_phonon_line_eV": 3.1, "relaxation_energy_eV": 1.85, "mean_phonon_energy_meV": 86, "huang_rhys_factor": null, "classical_barrier_to_nonradiative_capture_eV": 0.21, "emission_peak_if_radiative_eV": 1.25, "emission_width_at_300_K_eV": 0.97}}, "ground_state": {"method": "r²SCAN", "program": "our DFT code", "energy_above_hull_meV_per_atom": 81, "magnetic_order": "none"}, "notes_on_the_results": {"notes": ["Aligned by the mean electrostatic potential, HSE06's valence-band top lies 0.97 eV below r²SCAN's, and its conduction-band bottom 0.52 eV above r²SCAN's, whose gap is 3.69 eV with the supercell's settings. Unless it is said below, a deep level stays put while those edges move, so its depth changes by that edge's shift.", "The level (+2/0) takes more than one electron at once (negative U), and there the charge +1 lies 0.10 eV higher.", "At a charge of 0, its nearest C (at first 1.25 Å away) moves about 0.2 Å inwards. At a charge of −1, with one unpaired electron and 46% of the atoms' spin on one C, its nearest C (at first 1.25 Å away) moves about 0.15 Å inwards. At a charge of +2, one C atom nearby moves 1.0 Å, and then has 2 O at 1.19 to 1.41 Å. At a charge of −2, with two unpaired electrons and 48% of the atoms' spin on three C, its nearest C (at first 1.25 Å away) moves about 0.15 Å inwards.", "These energies put the crystal 81 meV per atom above its competing phases of other formulas, so it is taken as level with them, which narrows the chemical potentials' range or fixes them.", "At a charge of +2 the defect can capture an electron from the conduction-band bottom, which frees 3.10 eV. The atoms then move, by 6.4 amu^½ Å in mass-weighted distance, and give 1.85 eV to phonons, so the emission peaks at 1.25 eV. Of that relaxation, 0.48 eV is the correction for the cell's size, mostly for the ions' polarisation beyond it. The motion and its forces are only those within the cell. By the forces that set off that motion, the phonons' mean energy is 86 meV, and so the Huang–Rhys factor is 21. That makes the band 0.94 eV wide at half its height in the cold, and 0.97 eV at 300 K. The two states' parabolas cross 0.21 eV up, which is the classical barrier to capture without light. Any error in HSE06's gap passes into these energies. This capture is at the level (+2/+1), 2.08 eV above the valence-band top and 3.10 eV below the conduction-band bottom. That isn't among the levels above, since the state at a charge of +1 misses being stable by 0.10 eV where it comes nearest. In that state, with one unpaired electron and 73% of the atoms' spin on two C and one O, its nearest C (at first 1.25 Å away) moves about 0.15 Å inwards. Stiff modes rule the phonons' mean energy, and far softer ones the atoms' motion, so that Huang–Rhys factor can't be trusted. The electron is taken from its band's edge, though by this method it first traps itself in this crystal, by 1.29 eV, which would lower the zero-phonon line by as much. In our tests in GaN, this method's emission peaks were 0.15 to 0.9 eV too low.", "A separate search, for the crystal's doping limits, found this defect lower, with a formation energy at the valence-band top of 15.74 eV at a charge of −3, though perhaps on another site. So a stable charge or a level may be missing or wrong here.", "O₂ is taken as no richer than at 1000 K and 1 bar, and all else is at 0 K. With the Fermi level less than 0.72 eV above the valence-band top its energy is below zero, so it would form until it had pushed the Fermi level back. No growth is in equilibrium with so unstable a crystal. Its own atoms' chemical potentials are on average 0.08 eV higher than those that are used, and one element's may be many times that, which would shift the formation energies, but not the levels.", "By this method, the last electron at a charge of −1 and −2 is bound hardly more deeply, if at all, than one that traps itself in the perfect crystal, which gains 1.29 eV with its self-interaction avoided. So it may belong or pass to the host, and those charges may not be stable. Each charge's spin was chosen at a k-point that splits degenerate levels, and in PBEsol unless another came close there, so a higher one may be the true one. Only the nearest neighbours are listed, so longer bonds may be left out. HSE06 often makes so wide a gap too narrow, by a few tenths of an eV or, in the widest, by over 2 eV, so levels may lie further from one edge or both than is given, and one just inside the true gap may be missed. The edges' error also passes into the formation energies of charged states, and of those with a shallow or localised carrier."]}, "run_times": {"this_property": ["Our DFT code, r²SCAN single point (14 atoms, 72 k-points): 7 s on 4 vCPUs (AMD EPYC).", "Our DFT code, HSE06 single point with band energies (14 atoms, 36 k-points, bands at 1 k-point): 26 s on 16 vCPUs (AMD EPYC).", "Our DFT code, r²SCAN single point with band energies (14 atoms, 144 k-points, bands at 4 k-points): 10 s on 4 vCPUs (AMD EPYC).", "Our DFT code, r²SCAN DFPT Γ-point phonons, permittivity and Born charges with their ground state (14 atoms, 72 k-points, further k-points of its own for the field's response): 23 s on 16 vCPUs (AMD EPYC).", "pydefect, finite-size charge corrections, 15 runs: 2 to 5 s each on 4 vCPUs, summing to 59 s.", "Its runs, timed or not, include those on the perfect crystal, and any on an element, but not those behind its hull of competing phases."]}}